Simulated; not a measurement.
{"formula": "MgCoP", "space_group": "P4/nmm", "property": "magnetic ground state among collinear orders", "method": {"name": "r²SCAN", "program": "dft", "known_error": "On metals of V to Ni other than oxides and halides in our tests, it told rightly whether a magnet has a net moment or is an antiferromagnet in 82 of 96, made strong magnets' net moments 14% too large on average, and gave moments to 13 of 22 that have no magnetic order. Its competing phases and elements may have used any of our builds. Put on one zero, their energies agreed within 0.13 meV per atom in nine of ten, but about one magnetic run in fifty ended in another state."}, "notes": ["The moments are spins alone, and a site's is that within a sphere whose radius is about 0.4 of its atom's shortest bond.", "r²SCAN puts the magnetic metals Cr, Fe and Co too low in energy beside many of their compounds, so one that has been made can seem unstable, most of all where that element is among its competing phases.", "Plain r²SCAN's moments in the antiferromagnetic metals that we tested were about right where the measured ones are large, but 1 to 2 μB too high where those are about 2 μB or less. Plain r²SCAN also gives moments, small or large, to many metals that have no magnetic order."], "caution": "Some of these results are doubtful; see the notes after them.", "values": {"magnetic_order": "antiferromagnetic", "kind_of_order_is_decided_in_this_method": true, "net_moment_μB_per_formula_unit": 0.0, "site_moments_μB": {"Co": [0.81, -0.81]}, "list_of_orders": [{"order": "the ground state's order (spins opposed in none of the Co–Co pairs at 2.66 Å and all at 5.82 Å)", "energy_meV_per_magnetic_atom": -6.4}, {"order": "spins opposed in none of the Co–Co pairs at 2.66 Å and half at 5.82 Å", "energy_meV_per_magnetic_atom": -2.4}, {"order": "parallel spins", "energy_meV_per_magnetic_atom": 0}, {"order": "spins opposed in 1/4 of the Co–Co pairs at 2.66 Å and none at 5.82 Å", "energy_meV_per_magnetic_atom": 29}]}, "structure": {"origin_choice": 2, "cell": {"a": 3.772, "c": 5.812}, "sites": [["Mg", "2c", 0.25, 0.25, 0.3301], ["Co", "2a", 0.75, 0.25, 0], ["P", "2c", 0.25, 0.25, 0.7847]], "relaxed_in": "r²SCAN", "starting_structure": "a calculated one from the Alexandria database"}, "ground_state": {"method": "r²SCAN", "program": "dft", "energy_above_hull_meV_per_atom": 59}, "notes_on_the_results": {"notes": ["By their coarse meshes of k-points, the list's energies can be several meV off.", "Another structure of this formula, one from OQMD in space group Pnma, lies 6 meV per atom below the crystal.", "Spins are parallel out to 5.34 Å, and opposed in all of the Co–Co pairs at 5.81 Å and in none at 5.96 Å. The spins form alternating (001) layers, 5.8 Å apart.", "This is the lowest state found from 12 collinear starts. The list's distances and energies, per Co, are from rougher runs with fewer k-points, on the structure relaxed from parallel spins. With the two compared states relaxed and with the full k-points, this state lies 6.6 meV per Co below parallel spins. The list leaves out further states, from +32 up."]}}